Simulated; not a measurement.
{"formula": "Ti2NbMn3", "space_group": "P4/mmm", "property": "magnetic ground state among collinear orders", "method": {"name": "r²SCAN", "program": "dft", "known_error": "On metals of V to Ni other than oxides and halides in our tests, it told rightly whether a magnet has a net moment or is an antiferromagnet in 82 of 96, made strong magnets' net moments 14% too large on average, and gave moments to 13 of 22 that have no magnetic order. Its competing phases and elements may have used any of our builds. Put on one zero, their energies agreed within 0.13 meV per atom in nine of ten, but about one magnetic run in fifty ended in another state."}, "notes": ["The moments are spins alone, and a site's is that within a sphere whose radius is about 0.4 of its atom's shortest bond.", "A label such as Mn1 counts that element's sites, in the structure's order.", "Moments that are too large can reverse the polarisation's sign, as they do in iron.", "In our tests r²SCAN made most magnetic metals' net moments too large, a few by over half. A weak moment can be several times too large, and even a large one may not be real."], "caution": "Some of these results are doubtful; see the notes after them.", "structure": {"cell": {"a": 3.031, "c": 9.113}, "sites": [["Ti", "2g", 0, 0, 0.3244], ["Nb", "1a", 0, 0, 0], ["Mn", "1d", 0.5, 0.5, 0.5], ["Mn", "2h", 0.5, 0.5, 0.1676]], "relaxed_in": "r²SCAN", "starting_structure": "a calculated one from the Alexandria database"}, "values": {"magnetic_order": "ferrimagnetic", "kind_of_order_is_decided_in_this_method": false, "net_moment_μB_per_formula_unit": 1.9, "magnetisation_T": 0.26, "site_moments_μB": {"Ti": -0.57, "Nb": -0.24, "Mn1": 2.83, "Mn2": 0.51}, "spin_polarisation_at_fermi_level_percent": -55, "list_of_orders": [{"order": "parallel spins on Mn1 with Ti opposed", "energy_meV_per_magnetic_atom": 0}, {"order": "spins opposed in none of the Mn1–Mn1 pairs at 3.03 Å and half at 9.11 Å", "energy_meV_per_magnetic_atom": 1.3}, {"order": "spins opposed in none of the Mn1–Mn1 pairs at 3.03 Å and all at 9.11 Å", "energy_meV_per_magnetic_atom": 2.5}, {"order": "spins opposed in half of the Mn1–Mn1 pairs at 3.03 Å and none at 9.11 Å", "energy_meV_per_magnetic_atom": 58}, {"order": "spins opposed in all of the Mn1–Mn1 pairs at 3.03 Å and none at 9.11 Å", "energy_meV_per_magnetic_atom": 96}]}, "ground_state": {"method": "r²SCAN", "program": "dft", "energy_above_hull_meV_per_atom": 30}, "notes_on_the_results": {"notes": ["By their coarse meshes of k-points, the list's energies can be several meV off.", "The polarisation is averaged over about 0.1 eV, and is negative since it favours the minority spin.", "The magnetic order is undecided, since the lowest states are too close to rank with confidence. One of them has opposed spins and no net moment, and the values are for another.", "This is the lowest state found from 21 collinear starts. The list's distances and energies, per Mn, are from rougher runs with fewer k-points, on the structure relaxed from parallel spins. With the two compared states relaxed and with the full k-points, the best other state whose large spins aren't parallel lies 1.2 meV per Mn higher. The best other state turns over less often than the simplest orders do, as with two layers up and two down, or unevenly, as with one spin in four. Against parallel spins, the lowest of the simplest lies at +58 meV per Mn in the rougher runs. The list leaves out further states, from +59 up."]}}